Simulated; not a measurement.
{"series": "recombinative desorption, as the site's atoms change (reaction: Br* + H* → HBr(g); crystal: Ge; face: (001)-2×1; cover of the other sites: none; site: facing atoms of two dimer rows)", "what_changes": "the site's atoms", "about": "These values are gathered from the members' own records, and the series may have further members that aren't given here. A pair of members is compared in the methods that have both. The methods disagree on it if two put it in opposite orders, each by more than any stated margin, and it's otherwise too close to tell if one is within that margin. Signs are counted likewise. A percentage is null where the mean size is within the margin. Agreement between methods doesn't show that they're right.", "quantities": [{"quantity": "the largest rise on the whole way from the reactants to the products, any desorption included, in eV", "methods_and_checks": ["Plane-wave PAW DFT on slabs in the DFT code, with no zero-point terms. A learned potential proposed the structures, r²SCAN+rVV10 converged them, and any other method is a single point on those. This sort of step missed our check against measurements. Against 6 measured barriers to the desorption of H₂ from Si, Ge and diamond, and of HCl and HBr from Ge, with zero-point terms added and the lowest of our mechanisms for each, r²SCAN+rVV10 was off by 0.33 eV on average (15% of their mean size), and too high in 4. On the same structures the error was 0.34 eV (15%) in HSE06-D3(BJ), 0.43 eV (19%) in rev-vdW-DF2, 0.49 eV (21%) in RPBE. Of 8 differences over 0.3 eV between those cases, r²SCAN+rVV10 had the right sign in 8, and was off by 0.63 eV (39%) on average. Most of the references rest on desorption peaks with an assumed prefactor, and are uncertain by about 15%. The largest misses, on diamond, are each for one mechanism. RPBE has no dispersion term, so can put a state that dispersion binds, as it does a large adsorbed molecule, far too high. The methods' agreement is therefore also counted without it."], "members": [{"member": "at facing atoms of two dimer rows (Ge–Br and Ge–H)", "note": "No saddle was found.", "r²SCAN+rVV10": 1.83, "HSE06-D3(BJ)": 1.79, "rev-vdW-DF2": 1.51, "RPBE": 1.15}, {"member": "at facing atoms of two dimer rows (Ge–Br and Sn–H)", "r²SCAN+rVV10": 1.45, "HSE06-D3(BJ)": 1.42, "rev-vdW-DF2": 1.15, "RPBE": 0.8}], "agreement": {"margin": 0.03, "all methods but RPBE": {"on_each_member's_sign": {"agree": 2, "disagree": 0}, "on_each_pair's_order": {"agree": 1, "disagree": 0}}, "all methods": {"on_each_member's_sign": {"agree": 2, "disagree": 0}, "on_each_pair's_order": {"agree": 1, "disagree": 0}}, "HSE06-D3(BJ) against r²SCAN+rVV10": {"on_each_member's_sign": {"agree": 2, "disagree": 0}, "on_each_pair's_order": {"agree": 1, "disagree": 0}, "mean_difference": -0.035, "mean_absolute_difference_as_percent_of_the_mean_size": 2.1, "mean_absolute_difference_in_changes_between_members_as_percent_of_their_mean_size": 2.6}, "rev-vdW-DF2 against r²SCAN+rVV10": {"on_each_member's_sign": {"agree": 2, "disagree": 0}, "on_each_pair's_order": {"agree": 1, "disagree": 0}, "mean_difference": -0.31, "mean_absolute_difference_as_percent_of_the_mean_size": 18.9, "mean_absolute_difference_in_changes_between_members_as_percent_of_their_mean_size": 5.3}, "RPBE against r²SCAN+rVV10": {"on_each_member's_sign": {"agree": 2, "disagree": 0}, "on_each_pair's_order": {"agree": 1, "disagree": 0}, "mean_difference": -0.665, "mean_absolute_difference_as_percent_of_the_mean_size": 40.5, "mean_absolute_difference_in_changes_between_members_as_percent_of_their_mean_size": 7.9}}}, {"quantity": "the reaction energy, in eV", "methods_and_checks": ["Plane-wave PAW DFT on slabs in the DFT code, with no zero-point terms. A learned potential proposed the structures, r²SCAN+rVV10 converged them, and any other method is a single point on those. This sort of step missed our check against measurements. Against 6 measured barriers to the desorption of H₂ from Si, Ge and diamond, and of HCl and HBr from Ge, with zero-point terms added and the lowest of our mechanisms for each, r²SCAN+rVV10 was off by 0.33 eV on average (15% of their mean size), and too high in 4. On the same structures the error was 0.34 eV (15%) in HSE06-D3(BJ), 0.43 eV (19%) in rev-vdW-DF2, 0.49 eV (21%) in RPBE. Of 8 differences over 0.3 eV between those cases, r²SCAN+rVV10 had the right sign in 8, and was off by 0.63 eV (39%) on average. Most of the references rest on desorption peaks with an assumed prefactor, and are uncertain by about 15%. The largest misses, on diamond, are each for one mechanism. RPBE has no dispersion term, so can put a state that dispersion binds, as it does a large adsorbed molecule, far too high. The methods' agreement is therefore also counted without it."], "members": [{"member": "at facing atoms of two dimer rows (Ge–Br and Ge–H)", "r²SCAN+rVV10": 1.83, "HSE06-D3(BJ)": 1.79, "rev-vdW-DF2": 1.51, "RPBE": 1.15}, {"member": "at facing atoms of two dimer rows (Ge–Br and Sn–H)", "r²SCAN+rVV10": 1.45, "HSE06-D3(BJ)": 1.42, "rev-vdW-DF2": 1.15, "RPBE": 0.78}], "agreement": {"margin": 0.03, "all methods but RPBE": {"on_each_member's_sign": {"agree": 2, "disagree": 0}, "on_each_pair's_order": {"agree": 1, "disagree": 0}}, "all methods": {"on_each_member's_sign": {"agree": 2, "disagree": 0}, "on_each_pair's_order": {"agree": 1, "disagree": 0}}, "HSE06-D3(BJ) against r²SCAN+rVV10": {"on_each_member's_sign": {"agree": 2, "disagree": 0}, "on_each_pair's_order": {"agree": 1, "disagree": 0}, "mean_difference": -0.035, "mean_absolute_difference_as_percent_of_the_mean_size": 2.1, "mean_absolute_difference_in_changes_between_members_as_percent_of_their_mean_size": 2.6}, "rev-vdW-DF2 against r²SCAN+rVV10": {"on_each_member's_sign": {"agree": 2, "disagree": 0}, "on_each_pair's_order": {"agree": 1, "disagree": 0}, "mean_difference": -0.31, "mean_absolute_difference_as_percent_of_the_mean_size": 18.9, "mean_absolute_difference_in_changes_between_members_as_percent_of_their_mean_size": 5.3}, "RPBE against r²SCAN+rVV10": {"on_each_member's_sign": {"agree": 2, "disagree": 0}, "on_each_pair's_order": {"agree": 1, "disagree": 0}, "mean_difference": -0.675, "mean_absolute_difference_as_percent_of_the_mean_size": 41.2, "mean_absolute_difference_in_changes_between_members_as_percent_of_their_mean_size": 2.6}}}]}